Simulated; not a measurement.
{"formula": "Ac2Pu2O7", "space_group": "Fd-3m", "property": "band gap", "method": {"name": "HSE06, without phonons or spin–orbit coupling", "program": "dft", "known_error": "We have no test on such magnets, and in our tests on four magnetic dioxides of actinides HSE06 missed the measured gap by 0.3 eV on average."}, "notes": ["Spin–orbit coupling, which is left out, splits a partly filled f shell, and may change this gap markedly.", "The remaining notes are on the crystal's structure and ground state.", "A partly filled 5f shell has several states in r²SCAN, and a calculation can end in one that is up to 0.1 eV per atom above the lowest, with another gap and another ranking of the magnetic orders.", "r²SCAN puts the filled 5f levels of plutonium too high and the empty ones too low, so the real gap may be much wider than r²SCAN's, as it was by 1.5 to 2 eV in our tests of three dioxides.", "r²SCAN can choose the wrong magnetic order, or give one to a crystal that really has none."], "caution": "The crystal's structure or ground state is in some doubt; see the notes after the results.", "values": {"band_gap_eV": 3.11, "gap_type": "direct", "valence_top_at": "Γ", "conduction_bottom_at": "Γ", "least_direct_gap_eV": 3.11, "band_gap_with_spin_orbit_eV": null}, "structure": {"origin_choice": 2, "cell": {"a": 11.349}, "sites": [["Ac", "16c", 0, 0, 0], ["Pu", "16d", 0.5, 0.5, 0.5], ["O", "8a", 0.125, 0.125, 0.125], ["O", "48f", 0.412, 0.125, 0.125]], "relaxed_in": "r²SCAN", "starting_structure": "a calculated one from the Alexandria database"}, "ground_state": {"method": "r²SCAN", "program": "dft", "energy_above_hull_meV_per_atom": 0, "band_gap_eV": 0.98, "band_gap_with_spin_orbit_eV": 0.73, "magnetic_order": "ferrimagnetic", "kind_of_order_is_decided_in_this_method": false}, "notes_on_the_results": {"notes": ["Both edges belong to the majority spin.", "HSE06 with spin–orbit coupling isn't set up here for magnets. The change that the coupling makes in r²SCAN would leave a gap of 2.86 eV, but what it does to this partly filled shell there needn't hold in HSE06.", "The remaining notes are on the crystal's structure and ground state.", "The ground state's moments on plutonium are the spins alone, without the orbital moments that spin–orbit coupling brings. The real moments on plutonium, and their order, may be quite different, or they may vanish.", "The magnetic order is undecided, since the lowest states are too close to rank with confidence.", "The gap depends on the order: in r²SCAN and on the same k-points, another state, with opposed spins and no net moment, has a gap that is 0.15 eV narrower.", "In its magnetic order, a distortion shifts atoms by up to 0.02 Å, which is averaged out in the structure that is given."]}, "run_times": {"this_property": ["HSE06 single point, 2 runs (22 atoms, 2×2×2 k-mesh, spin-polarised): 2.6 to 4.0 min each on 16 vCPUs (Intel Xeon).", "PBEsol+U single point, 2 runs (22 atoms, 2×2×2 k-mesh, spin-polarised): 34 to 39 s each on 4 vCPUs (Intel Xeon).", "PBEsol+U search for the lowest filling of the orbitals (22 atoms, 2×2×2 k-mesh, spin-polarised, light settings): 6.9 min on 4 vCPUs (Intel Xeon).", "Together these used 2.3 vCPU-hours."]}}